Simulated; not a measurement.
{"formula": "Cs2Nb4O11", "space_group": "Imma", "property": "orbital make-up of the electronic states", "method": {"name": "r²SCAN, with Löwdin's projections of the states", "program": "our DFT code", "known_error": "In our tests on 61 crystals, our DFT code and VASP agreed within 0.05 eV on a centre and 1 point on a share nine times in ten, but another choice of orbitals often changes a share by 10 to 60% of itself, and typically moves a centre by 0.1 eV, or by 0.3 for an early metal's d and 0.7 for a metal's p."}, "notes": ["Our DFT code projects the states on free atoms' orbitals, made orthogonal by Löwdin's method, and our own script averages over energy, so counts and shares are approximate.", "A shell's centre is the mean energy of the middle 80% of its filled states, over all its element's atoms, and its marks are the means around their 10% and 90% points. Its count includes its share of the bonds, so a formally empty shell has one too.", "What a shell has below the lowest energy that is counted, as in the 2s bands of N, O and F, is left out, so its count can be short.", "Energies are from the valence-band top, and states are counted down to −12 eV, or −17 for Cs 5p. A shell may have gaps between its marks, so its centre is a mean and needn't be a level. Weight in a distant band can pull a mark far out, and the centre too.", "The shares of the highest filled and the lowest empty state are means over any states that are degenerate with them. Those within 0.3 eV can differ, since a flatter band nearby can outweigh that state.", "The rest of the states lies in shells that aren't named, such as most elements' outer s, or in no orbital, as between the atoms. Most metals' empty p shells aren't projected on, so their neighbours' counts and shares take in part of that weight.", "The empty d shell of Cs isn't projected on, so the other atoms' shares take in part of that weight.", "These states are calculated without spin–orbit coupling, which would split Cs 5p.", "The remaining notes are on the crystal's structure and ground state.", "In a wide-gap oxide of Ti, V, Nb, Ta, Mo or W, the gap in r²SCAN is typically 0 to 15% below the measured edge of absorption, by our tests."], "values": {"filled_shells": {"Cs 5p": {"electrons_per_atom": 6.0, "centre_eV": -6.39, "lower_mark_eV": -6.7, "upper_mark_eV": -5.8}, "Nb 4d": {"electrons_per_atom": 2.5, "centre_eV": -3.31, "lower_mark_eV": -4.7, "upper_mark_eV": -1.4}, "O 2p": {"electrons_per_atom": 4.9, "centre_eV": -1.98, "lower_mark_eV": -4.2, "upper_mark_eV": -0.4}}, "shares_within_0.3_eV_of_the_valence_band_top_percent": {"O 2p": 96, "Nb 4d": 2, "the rest": 2}, "shares_within_0.3_eV_of_the_conduction_band_bottom_percent": {"Nb 4d": 80, "O 2p": 14, "the rest": 5}, "shares_of_the_highest_filled_state_percent": {"O 2p": 97, "Nb 4d": 1, "the rest": 2}, "shares_of_the_lowest_empty_state_percent": {"Nb 4d": 84, "O 2p": 9, "the rest": 6}}, "structure": {"cell": {"a": 7.456, "b": 29.029, "c": 10.566}, "sites": [["Cs", "8h", 0, 0.0576, 0.3756], ["Cs", "8h", 0, 0.1741, 0.6048], ["Nb", "4a", 0, 0, 0], ["Nb", "4e", 0, 0.25, 0.0199], ["Nb", "8g", 0.25, 0.1884, 0.25], ["Nb", "8g", 0.25, 0.5616, 0.25], ["Nb", "8h", 0, 0.1247, 0.9889], ["O", "8h", 0, 0.065, 0.6897], ["O", "8h", 0, 0.0655, 0.0623], ["O", "8h", 0, 0.197, 0.2999], ["O", "8h", 0, 0.198, 0.9221], ["O", "8i", 0.2024, 0.25, 0.126], ["O", "16j", 0.1861, 0.0163, 0.8762], ["O", "16j", 0.1858, 0.1131, 0.8738], ["O", "16j", 0.1889, 0.1497, 0.1174]], "relaxed_in": "r²SCAN", "starting_structure": "a calculated one from the Materials Cloud three-dimensional crystals database, as copied in the data set Massive Atomic Diversity"}, "ground_state": {"method": "r²SCAN", "program": "our DFT code", "energy_above_hull_meV_per_atom": 0, "magnetic_order": "none"}, "notes_on_the_results": {"notes": ["The highest energy at which Cs 5p holds most of the states is −6.14 eV, and the next band begins 1.15 eV above that."]}, "run_times": {"this_property": ["Our DFT code, r²SCAN single point with density of states (68 atoms, 4×4×4 k-mesh, 8×8×8 k-mesh for the density of states): 15 min on 16 vCPUs (Intel Xeon)."]}}